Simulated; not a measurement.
{"formula": "Au9InBi2", "space_group": "P-1", "property": "relaxed structure and formation energy", "method": {"name": "r²SCAN", "program": "dft", "known_error": "On alloys and other crystals with few anions or none in our tests, it missed measured formation enthalpies by 0.05 eV per atom and volumes by 1.5% on average. Its competing phases and elements may have used any of our builds. Put on one zero, their energies agreed within 0.13 meV per atom in nine of ten, but about one magnetic run in fifty ended in another state."}, "notes": ["DFT took every step of the relaxation. No distortion of lower symmetry was looked for, except any that an order of spins or orbitals brings, so the crystal may be unstable against one.", "The values with spin–orbit coupling rest on a further run, with no atom moved. All the others leave it out. In our tests on four compounds of Pb, formation energies lay 0.12 eV per atom below measured enthalpies on average without the coupling, and 0.03 below with it.", "The hull is built from a list of measured and predicted phases of these elements, in the same method. Most of those were relaxed by a learned potential and then loosely by DFT, which in a few left the potential's cell as it was.", "In our tests the cohesive energies of 22 transition metals missed by 0.4 eV per atom on average, and a compound carries its elements' errors in proportion.", "Without spin–orbit coupling, which lowers free atoms of Tl, Pb, Bi and Po, the cohesive energy is too high.", "The states at the Fermi level are averaged over about 0.1 eV.", "A label such as Au1 counts that element's sites, in the structure's order.", "The formation energy is relative to fcc Au, tetragonal In and rhombohedral Bi.", "Our list of phases has no other structure of this formula, so none was compared."], "caution": "Some of these results are doubtful; see the notes after them.", "values": {"formation_energy_eV_per_atom": 0.004, "energy_above_hull_meV_per_atom": 57, "cohesive_energy_eV_per_atom": 3.14, "band_gap_eV": 0.0, "states_at_fermi_level_per_eV_per_atom": 0.32, "unenhanced_sommerfeld_coefficient_mJ_per_K2_per_mol_of_atoms": 0.75, "density_g_per_cm3": 15.42, "volume_Å3_per_atom": 20.69, "magnetic_order": "none", "formation_energy_with_spin_orbit_eV_per_atom": 0.032, "band_gap_with_spin_orbit_eV": 0.0, "states_at_fermi_level_with_spin_orbit_per_eV_per_atom": 0.32, "dimensions_of_bonding": 3, "is_polar": false, "nearest_neighbours_Å": {"Au–Au": 2.76, "Au–In": 2.79, "Au–Bi": 2.96}, "neighbours": {"Au1": "2 In at 2.80 Å, 8 Au at 2.84 to 3.16 Å and 2 Bi at 3.46 Å", "Au2": "6 Au at 2.78 to 3.01 Å, 1 In at 2.86 Å and 3 Bi (1 at 3.05, 1 at 3.14 and 1 at 3.42 Å)", "Au3": "8 Au at 2.85 to 3.16 Å, 1 Bi at 2.96 Å and 1 In at 3.17 Å", "Au4": "7 Au at 2.76 to 2.97 Å, 1 In at 2.79 Å and 1 Bi at 3.37 Å", "Au5": "5 Au at 2.76 to 2.89 Å and 4 Bi (3 at 2.97 to 3.04 and 1 at 3.42 Å)", "In": "8 Au at 2.79 to 3.17 Å and 2 Bi at 3.74 Å [4 more Au at 3.62 to 3.73 Å]", "Bi": "10 Au at 2.96 to 3.46 Å, 2 Bi at 3.33 and 3.71 Å and 1 In at 3.74 Å"}, "lowest_mixture_of_other_formulas": [{"formula": "Au3InBi2", "space_group": "Cmcm", "share_of_atoms": 0.5, "formation_energy_eV_per_atom": -0.107, "structure_is_from": "Alexandria"}, {"formula": "Au", "share_of_atoms": 0.5}], "energy_above_that_mixture_meV_per_atom": 57}, "structure": {"cell": {"a": 5.598, "b": 5.346, "c": 8.573, "alpha": 99.76, "beta": 92.26, "gamma": 100.07}, "sites": [["Au", "1a", 0, 0, 0], ["Au", "2i", 0.2826, 0.9263, 0.2889], ["Au", "2i", 0.1491, 0.4662, 0.8657], ["Au", "2i", 0.3392, 0.4243, 0.171], ["Au", "2i", 0.3594, 0.3049, 0.5708], ["In", "1d", 0.5, 0, 0], ["Bi", "2i", 0.1241, 0.7802, 0.6144]], "relaxed_in": "r²SCAN", "before_relaxation": {"source": "a calculated one from the Alexandria database", "space_group": "P-1", "cell": {"a": 5.613, "b": 5.808, "c": 8.114, "alpha": 107.16, "beta": 92.55, "gamma": 95.48}, "sites": [["Au", "1a", 0, 0, 0], ["Au", "2i", 0.218, 0.8365, 0.2568], ["Au", "2i", 0.2399, 0.4668, 0.9239], ["Au", "2i", 0.3254, 0.3691, 0.2532], ["Au", "2i", 0.3309, 0.241, 0.5756], ["In", "1d", 0.5, 0, 0], ["Bi", "2i", 0.1534, 0.7667, 0.6129]]}}, "notes_on_the_results": {"notes": ["The crystal's relaxation moved far from the starting structure.", "Started from a learned potential's guess instead, DFT relaxes the crystal into another form, which isn't clearly lower.", "No lower state came from starting with parallel spins."]}, "run_times": {"relaxation_and_ground_state": ["The learned potential PET-MAD, first guess at the structure, which DFT may not use (12 atoms): 16 s on 4 vCPUs (AMD EPYC).", "r²SCAN single point, 2 runs (12 atoms, 48 k-points, spin-polarised): 29 s each on 4 vCPUs (Intel Xeon).", "r²SCAN single point, 8 runs (12 atoms): from 8 s (144 k-points, light settings) to 23 s (405 k-points) on 16 vCPUs (AMD EPYC), summing to 2.0 min.", "r²SCAN relaxation, 6 runs (12 atoms): from 14 s (72 k-points, 5 steps) to 1.9 min (196 k-points, 19 steps) on 16 vCPUs, summing to 5.3 min.", "r²SCAN single point with band energies (12 atoms, 216 k-points, bands at 466 k-points): 33 s on 16 vCPUs (AMD EPYC).", "r²SCAN single point with density of states (12 atoms, 90 k-points, 720-point k-mesh for the density of states): 16 s on 16 vCPUs (AMD EPYC).", "r²SCAN+SOC single point with density of states (12 atoms, 90 k-points, 720-point k-mesh for the density of states): 99 s on 16 vCPUs (AMD EPYC).", "Together these used 2.7 vCPU-hours."]}}